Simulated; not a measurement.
{"formula": "K3Nb3O6(BO3)2", "space_group": "P31m", "property": "refractive index and optical absorption", "method": {"name": "r²SCAN by independent particles, moved to HSE06's gap, without excitons, local fields, phonons or spin–orbit coupling", "program": "dft", "known_error": "In our tests on 54 crystals with direct gaps over 1.2 eV, it missed the refractive index measured below the gap by 3% on average, while Abbe numbers were about a quarter too high, and absorption near the edge was often only half the measured."}, "notes": ["The onsets share the error of HSE06's gap. In our tests on 25 oxides of early transition metals to which it gave 2 to 4 eV, HSE06 missed the measured gap, mostly an edge of absorption, by 0.4 eV on average, and was usually too wide.", "The remaining notes are on the crystal's structure and ground state.", "The gap in r²SCAN is typically 20 to 30% too narrow, by our tests."], "structure": {"cell": {"a": 8.802, "c": 3.954}, "sites": [["K", "3c", 0.4039, 0, 0], ["Nb", "3c", 0.7538, 0, 0.4809], ["B", "2b", "1/3", "2/3", 0.5172], ["O", "3c", 0.1796, 0, 0.5126], ["O", "3c", 0.7379, 0, 0.0157], ["O", "6d", 0.1879, 0.6847, 0.5177]], "relaxed_in": "r²SCAN", "starting_structure": "a calculated one from the Materials Project"}, "values": {"refractive_index_at_long_wavelengths": 1.97, "electronic_permittivity": 3.88, "refractive_index_at_589_nm": 2.03, "birefringence_at_long_wavelengths": 0.004, "birefringence_at_589_nm": 0.001, "abbe_number": 23, "onset_of_direct_absorption_at_1_per_μm_eV": 4.56, "onset_above_band_gap_eV": 0.64, "onset_of_direct_absorption_at_10_per_μm_eV": 4.84, "direct_absorption_at_589_nm_per_μm": 0, "efficiency_of_an_ideal_solar_cell_0.5_μm_thick_by_direct_absorption_percent": 0.0}, "ground_state": {"method": "r²SCAN", "program": "dft", "energy_above_hull_meV_per_atom": 0, "magnetic_order": "none"}, "notes_on_the_results": {"notes": ["Every transition is moved up by 1.03 eV, which makes the least direct gap 3.97 eV, as in HSE06. The band gap in HSE06 is 3.92 eV, and without phonons nothing is absorbed between the two.", "The transition across r²SCAN's least direct gap, at Γ, is weak: its Kane energy 2|p|²/m is 0.08 eV, as a mean over polarisations (0.00 across c and 0.25 along c). The first transition at that point whose mean Kane energy is 1 eV or more lies 0.83 eV higher.", "Direct absorption that is under 1 per μm, but can still matter in a thick piece, begins at the least direct gap of 3.97 eV.", "The polarisations' onsets lie close together: their spread, from where one reaches 1 per μm to where all do, is 0.02 eV.", "Up to 11 eV, the mean ε₂, smoothed, has peaks of 5.9 at 5.3 eV, 6.7 at 6.5 eV and 2.2 at 9.0 eV."]}, "run_times": {"this_property": ["HSE06 single point with band energies (20 atoms, 54 k-points, bands at 2 k-points): 30 s on 16 vCPUs (AMD EPYC).", "r²SCAN single point with independent-particle optics, 2 runs (20 atoms, 81 k-points): 25 s (1 k-point for the optics, 47 empty bands) and 16 min (74 empty bands) on 4 vCPUs (AMD EPYC).", "Together these used 73 vCPU-minutes."]}}